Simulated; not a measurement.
{"formula": "C17H17N3O2", "space_group": "P-1", "property": "orbital make-up of the electronic states", "method": {"name": "r²SCAN+rVV10, with Löwdin's projections of the states", "program": "our DFT code", "known_error": "In our tests on 61 crystals, our DFT code and VASP agreed within 0.05 eV on a centre and 1 point on a share nine times in ten, but another choice of orbitals often changes a share by 10 to 60% of itself, and typically moves a centre by 0.1 eV, or by 0.3 for an early metal's d and 0.7 for a metal's p."}, "notes": ["Our DFT code projects the states on free atoms' orbitals, made orthogonal by Löwdin's method, and our own script averages over energy, so counts and shares are approximate.", "A shell's centre is the mean energy of the middle 80% of its filled states, over all its element's atoms, and its marks are the means around their 10% and 90% points. Its count includes its share of the bonds, so a formally empty shell has one too.", "Energies are from the valence-band top, and states are counted down to −12 eV. A shell may have gaps between its marks, so its centre is a mean and needn't be a level. Weight in a distant band can pull a mark far out, and the centre too.", "The shares of the highest filled and the lowest empty state are means over any states that are degenerate with them. Those within 0.3 eV can differ, since a flatter band nearby can outweigh that state.", "The rest of the states lies in shells that aren't named, such as most elements' outer s, or in no orbital, as between the atoms."], "caution": "Some of these results are doubtful; see the notes after them.", "structure": {"cell": {"a": 6.517, "b": 10.115, "c": 11.654, "alpha": 111.31, "beta": 95.67, "gamma": 99.25}, "sites": [["C", "2i", 0.0273, 0.248, 0.3647], ["C", "2i", 0.0205, 0.3456, 0.7235], ["C", "2i", 0.1142, 0.9293, 0.8542], ["C", "2i", 0.1627, 0.6059, 0.3063], ["C", "2i", 0.1998, 0.4793, 0.2252], ["C", "2i", 0.2419, 0.181, 0.6897], ["C", "2i", 0.2714, 0.0449, 0.6107], ["C", "2i", 0.2875, 0.7321, 0.7542], ["C", "2i", 0.3016, 0.605, 0.6528], ["C", "2i", 0.3751, 0.4131, 0.2356], ["C", "2i", 0.3867, 0.2848, 0.1366], ["C", "2i", 0.3994, 0.9269, 0.2602], ["C", "2i", 0.3968, 0.2636, 0.7958], ["C", "2i", 0.4286, 0.7919, 0.183], ["C", "2i", 0.4511, 0.7864, 0.8594], ["C", "2i", 0.4465, 0.9918, 0.6362], ["C", "2i", 0.4635, 0.5343, 0.6591], ["H", "2i", 0.0403, 0.0454, 0.1583], ["H", "2i", 0.0481, 0.7603, 0.5578], ["H", "2i", 0.1129, 0.3598, 0.3913], ["H", "2i", 0.0833, 0.4208, 0.1405], ["H", "2i", 0.1243, 0.4192, 0.8107], ["H", "2i", 0.1421, 0.1789, 0.3496], ["H", "2i", 0.1351, 0.913, 0.942], ["H", "2i", 0.1542, 0.9803, 0.5278], ["H", "2i", 0.181, 0.5609, 0.5702], ["H", "2i", 0.2344, 0.0225, 0.8611], ["H", "2i", 0.2727, 0.6748, 0.3916], ["H", "2i", 0.2579, 0.9627, 0.2401], ["H", "2i", 0.2636, 0.242, 0.0547], ["H", "2i", 0.3876, 0.3698, 0.8606], ["H", "2i", 0.4488, 0.8841, 0.9384], ["H", "2i", 0.4644, 0.8864, 0.5733], ["H", "2i", 0.4661, 0.4363, 0.58], ["O", "2i", 0.1121, 0.7546, 0.0558], ["O", "2i", 0.282, 0.5801, 0.0123], ["N", "2i", 0.0599, 0.2225, 0.6541], ["N", "2i", 0.1231, 0.7984, 0.7502], ["N", "2i", 0.2636, 0.7025, 0.0763]], "relaxed_in": "r²SCAN+rVV10", "starting_structure": "a measured one from the Crystallography Open Database"}, "values": {"filled_shells": {"C 2p": {"electrons_per_atom": 2.8, "centre_eV": -5.62, "lower_mark_eV": -9.8, "upper_mark_eV": -2.0}, "H 1s": {"electrons_per_atom": 0.7, "centre_eV": -6.39, "lower_mark_eV": -10.2, "upper_mark_eV": -3.7}, "O 2p": {"electrons_per_atom": 4.3, "centre_eV": -4.67, "lower_mark_eV": -9.5, "upper_mark_eV": -2.5}, "N 2p": {"electrons_per_atom": 2.8, "centre_eV": -5.59, "lower_mark_eV": -9.4, "upper_mark_eV": -0.9}}, "shares_within_0.3_eV_of_the_valence_band_top_percent": {"C 2p": 59, "N 2p": 33, "H 1s": 6, "the rest": 1}, "shares_within_0.3_eV_of_the_conduction_band_bottom_percent": {"O 2p": 41, "C 2p": 29, "N 2p": 27, "the rest": 3}, "shares_of_the_highest_filled_state_percent": {"C 2p": 60, "N 2p": 33, "H 1s": 5, "O 2p": 1, "the rest": 1}, "shares_of_the_lowest_empty_state_percent": {"O 2p": 40, "C 2p": 31, "N 2p": 25, "the rest": 3}}, "ground_state": {"method": "r²SCAN+rVV10", "program": "our DFT code", "energy_above_hull_meV_per_atom": 280, "magnetic_order": "none"}, "notes_on_the_results": {"notes": ["What a shell has below the lowest energy that is counted, as in the 2s bands of N, O and F, is left out, so its count can be short. That limit may run through a band here, so the marks and centres of H 1s may depend on it.", "The remaining notes are on the crystal's structure and ground state.", "Its volume ends 8% smaller than in the measured structure from which it began. The calculation leaves out thermal and zero-point expansion.", "In our tests on crystals of molecules, so narrow a gap in r²SCAN+rVV10 was typically 25 to 40% narrower than HSE06's, which may itself be too narrow."]}, "run_times": {"this_property": ["Our DFT code, r²SCAN+rVV10 single point with density of states (78 atoms, 36 k-points, 324-point k-mesh for the density of states): 6.4 min on 16 vCPUs (Intel Xeon)."]}}